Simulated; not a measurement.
{"formula": "CoZn7", "space_group": "Fm-3m", "property": "relaxed structure and formation energy", "method": {"name": "r²SCAN", "program": "dft", "known_error": "On magnetic metals in our tests, it missed measured formation enthalpies by 0.08 eV per atom and volumes by 2% on average. Its competing phases and elements may have used any of our builds. Put on one zero, their energies agreed within 0.13 meV per atom in nine of ten, but about one magnetic run in fifty ended in another state."}, "notes": ["A learned potential took the relaxation's first steps, and DFT finished it. No distortion of lower symmetry was looked for, except any that an order of spins or orbitals brings, so the crystal may be unstable against one.", "The hull is built from a list of measured and predicted phases of these elements, in the same method. Most of those were relaxed by a learned potential and then loosely by DFT, which in a few left the potential's cell as it was.", "In our tests the cohesive energies of 22 transition metals missed by 0.4 eV per atom on average, and a compound carries its elements' errors in proportion.", "The states at the Fermi level are averaged over about 0.1 eV.", "A label such as Zn1 counts that element's sites, in the structure's order.", "The formation energy is relative to ferromagnetic fcc Co (lower in r²SCAN than its usual form) and hcp Zn.", "Our list of phases has no other structure of this formula, so none was compared.", "r²SCAN puts the magnetic metals Cr, Fe and Co too low in energy beside many of their compounds, so one that has been made can seem unstable, most of all where that element is among its competing phases. In our tests, the formation energies of CoSb, Co₂P, Zr₂Co, HfCo₂, FeGe, FeSi and Cr₃Si lay about 0.1 to 0.2 eV per atom above measured ones, but those of Pt's alloys with Cr or Fe (CrPt₃, FePt, FePt₃ and Fe₃Pt) lay about as far below.", "r²SCAN can give a metal moments that are too large, or that the real one lacks, and can choose the wrong order."], "structure": {"cell": {"a": 7.517}, "sites": [["Co", "4a", 0, 0, 0], ["Zn", "4b", 0.5, 0.5, 0.5], ["Zn", "24d", 0, 0.25, 0.25]], "relaxed_in": "r²SCAN", "before_relaxation": {"source": "a calculated one from the Alexandria database", "space_group": "Fm-3m", "cell": {"a": 7.629}, "sites": [["Co", "4a", 0, 0, 0], ["Zn", "4b", 0.5, 0.5, 0.5], ["Zn", "24d", 0, 0.25, 0.25]]}}, "values": {"formation_energy_eV_per_atom": 0.013, "energy_above_hull_meV_per_atom": 74, "cohesive_energy_eV_per_atom": 1.87, "band_gap_eV": 0.0, "states_at_fermi_level_per_eV_per_atom": 0.39, "unenhanced_sommerfeld_coefficient_mJ_per_K2_per_mol_of_atoms": 0.91, "density_g_per_cm3": 8.08, "volume_Å3_per_atom": 13.28, "magnetic_order": "ferromagnetic", "kind_of_order_is_decided_in_this_method": true, "net_moment_μB_per_formula_unit": 1.08, "dimensions_of_bonding": 3, "is_polar": false, "nearest_neighbours_Å": {"Co–Zn": 2.66, "Zn–Zn": 2.66}, "neighbours": {"Co": "12 Zn at 2.66 Å [cuboctahedron]", "Zn1": "12 Zn at 2.66 Å [cuboctahedron]", "Zn2": "2 Co at 2.66 Å and 10 Zn at 2.66 Å [cuboctahedron]"}, "lowest_mixture_of_other_formulas": [{"formula": "Co7Zn53", "space_group": "P2", "share_of_atoms": 0.776, "formation_energy_eV_per_atom": -0.059, "structure_is_from": "the Materials Project"}, {"formula": "Co2Zn11", "space_group": "I-43m", "share_of_atoms": 0.224, "formation_energy_eV_per_atom": -0.065, "structure_is_from": "the Materials Project"}], "energy_above_that_mixture_meV_per_atom": 74}, "run_times": {"relaxation_and_ground_state": ["The learned potential PET-OMat, first guess at the structure, which DFT may not use (8 atoms): 12 s on 4 vCPUs (AMD EPYC).", "r²SCAN single point, 6 runs: from 6 s (8 atoms, 432 k-points, light settings) to 24 s (16 atoms, 216 k-points, spin-polarised, light settings) on 4 vCPUs (AMD EPYC), summing to 76 s.", "r²SCAN single point, 3 runs (spin-polarised): from 9 s (16 atoms, 256 k-points, light settings) to 19 s (16 atoms, 512 k-points) on 16 vCPUs (AMD EPYC), summing to 46 s.", "r²SCAN relaxation (8 atoms, 7×7×7 k-mesh, spin-polarised, 5 steps): 15 s on 4 vCPUs (AMD EPYC).", "r²SCAN relaxation (16 atoms, 245 k-points, spin-polarised, 6 steps): 19 s on 16 vCPUs (AMD EPYC).", "r²SCAN relaxation, 2 runs (16 atoms, spin-polarised): 2.8 min (245 k-points, 5 steps) and 7.1 min (400 k-points, 4 steps) on 16 vCPUs (AMD EPYC).", "r²SCAN single point, 2 runs (16 atoms, 400 k-points, spin-polarised): 1.9 to 3.0 min each on 16 vCPUs (AMD EPYC).", "r²SCAN single point with band energies (8 atoms, 1,024 k-points, bands at 83 k-points, spin-polarised): 9 s on 16 vCPUs (AMD EPYC).", "Together these used 4.4 vCPU-hours."]}}